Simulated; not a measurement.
{"formula": "Na2U2O7", "space_group": "C2/m", "property": "spin–orbit splittings at the band edges", "method": {"name": "r²SCAN with spin–orbit coupling", "program": "dft", "known_error": "In our tests on 11 semiconductors with no atom heavier than tellurium, r²SCAN's split-off energies were typically 5% under the measured ones (in Carrier and Wei, arXiv:cond-mat/0403409), while its gaps are usually too narrow, and its spin splittings have had only one test against measurement (Sakano et al., arXiv:1205.3005)."}, "notes": ["The bands, and so the gap, were made self-consistent with spin–orbit coupling, with no atom moved.", "The crystal has an inversion, which with time reversal keeps every level twofold, so no band's spins are split.", "Coordinates of k are in the reciprocal axes of the conventional cell.", "The remaining notes are on the crystal's structure and ground state.", "Where empty 5f levels set the gap, that in r²SCAN can be far narrower than a hybrid functional's, and we haven't tested it against measurement.", "With spin–orbit coupling a gap in r²SCAN is usually too narrow, so it needn't be nearer the real one than the gap without."], "caution": "Some of these results are doubtful; see the notes after them.", "values": {"r²SCAN_gap_without_the_coupling_eV": 2.02, "r²SCAN_gap_with_the_coupling_eV": 1.52, "valence_top_at": "Γ", "conduction_bottom_at": "zone-boundary point k = (1, 0, −0.5)", "valence_spin_splitting_meV": 0, "valence_spin_splitting_coefficient_α_eV_Å": 0, "conduction_spin_splitting_meV": 0, "conduction_spin_splitting_coefficient_α_eV_Å": 0}, "structure": {"cell": {"a": 12.808, "b": 7.806, "c": 6.902, "beta": 111.59}, "sites": [["Na", "2a", 0, 0, 0], ["Na", "2b", 0, 0.5, 0], ["Na", "4h", 0, 0.2452, 0.5], ["U", "4e", 0.25, 0.25, 0], ["U", "4i", 0.2593, 0, 0.5426], ["O", "4i", 0.1053, 0, 0.4487], ["O", "4i", 0.2889, 0, 0.8987], ["O", "4i", 0.4148, 0, 0.6324], ["O", "8j", 0.0954, 0.21, 0.8904], ["O", "8j", 0.243, 0.2957, 0.6809]], "relaxed_in": "r²SCAN", "starting_structure": "a calculated one from the Materials Project"}, "ground_state": {"method": "r²SCAN", "program": "dft", "energy_above_hull_meV_per_atom": 0, "magnetic_order": "none"}, "notes_on_the_results": {"notes": ["Without the coupling, the valence edge at Γ has three levels within 628 meV. With it, the second pair of levels there lies 366 meV lower than the first, and the third 784 meV lower. The closest fit to one threefold level has a split-off energy of 406 meV. That doesn't count as a value, since levels so far apart may be unrelated, and fit by chance.", "Without the coupling, the conduction edge at the zone-boundary point k = (1, 0, 0) has three levels within 183 meV. With it, the second pair of levels there lies 158 meV higher than the first, and the third 276 meV higher. The closest fit to one threefold level has a split-off energy of 179 meV. That doesn't count as a value, since they may be unrelated f levels of U.", "The remaining notes are on the crystal's structure and ground state.", "The crystal's relaxation began in space group P2_1/c with 44 atoms in the primitive cell, and ended within 0.03 Å of the higher symmetry of space group C2/m."]}, "run_times": {"this_property": ["r²SCAN+SOC single point with band energies (22 atoms, 30 k-points, with a search for the band edges over many further k-points): 14 s on 16 vCPUs (AMD EPYC)."]}}